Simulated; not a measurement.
{"formula": "Sr2PdPtO6", "space_group": "R-3", "property": "elastic stiffness", "method": {"name": "r²SCAN, from the stresses under strains of about 1% with the atoms relaxed, at 0 K", "program": "dft", "known_error": "In our tests of r²SCAN on semiconductors and insulators without moments, the bulk modulus was typically 6% from the measured one (167 crystals), and the shear modulus 4%, mostly too high (57). The strained cells have tetrahedra with Blöchl's correction."}, "notes": ["The constants are the independent ones, in Voigt's notation, with x along a and y in the plane of a and b.", "The first three moduli are a polycrystal's, as Hill's means of Reuss's and Voigt's bounds, and they give the sound speeds and the Debye temperature. The hydrostatic bulk modulus is a single crystal's, in the limit of zero pressure. The minimum conductivity is Cahill's estimate of what vibrations alone would carry in the same solid fully disordered, at high temperature, and isn't the crystal's.", "An elastically stable crystal can still have unstable vibrations.", "The values leave out spin–orbit coupling."], "caution": "The crystal's structure or ground state is in some doubt; see the notes after the results.", "values": {"bulk_modulus_GPa": 163, "shear_modulus_GPa": 57.7, "young_modulus_GPa": 155, "poisson_ratio": 0.34, "elastically_stable": true, "elastic_constants_GPa": {"C11": 262, "C12": 153, "C13": 112, "C33": 213, "C44": 58.8, "C14": 0.7, "C15": 7.0}, "density_g_per_cm3": 7.65, "hydrostatic_bulk_modulus_GPa": 161, "bulk_modulus_bounds_GPa": [161, 166], "shear_modulus_bounds_GPa": [57.0, 58.3], "universal_anisotropy_index": 0.15, "bulk_over_shear_modulus": 2.83, "young_moduli_along_x_y_z_GPa": [157, 157, 152], "linear_compressibilities_along_x_y_z_per_TPa": [1.59, 1.59, 3.02], "longitudinal_sound_speed_km_per_s": 5.6, "transverse_sound_speed_km_per_s": 2.75, "mean_sound_speed_km_per_s": 3.08, "debye_temperature_K": 396, "minimum_lattice_thermal_conductivity_W_per_m_K": 1.2}, "structure": {"cell": {"a": 5.715, "c": 13.176}, "sites": [["Sr", "6c", 0, 0, 0.2501], ["Pd", "3a", 0, 0, 0], ["Pt", "3b", 0, 0, 0.5], ["O", "18f", 0.0026, 0.4229, 0.2498]], "relaxed_in": "r²SCAN", "starting_structure": "a calculated one from the Alexandria database"}, "ground_state": {"method": "r²SCAN", "program": "dft", "energy_above_hull_meV_per_atom": 55, "magnetic_order": "none"}, "notes_on_the_results": {"notes": ["The remaining notes are on the crystal's structure and ground state.", "The crystal's relaxation began in space group R3 with 10 atoms in the primitive cell, and ended within 0.03 Å of the higher symmetry of space group R-3.", "In r²SCAN, a gap as narrow as this crystal's is often half the real one, or less."]}, "run_times": {"this_property": ["r²SCAN relaxation in a fixed cell for the elastic constants, 5 runs (10 atoms, 13×13×13 k-mesh): from 24 s (1 step) to 1.7 min (5 steps) on 16 vCPUs, summing to 6.9 min.", "r²SCAN single point for the elastic constants (10 atoms, 13×13×13 k-mesh): 20 s on 16 vCPUs (AMD EPYC).", "Together these used 1.9 vCPU-hours."]}}